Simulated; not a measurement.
{"material": "amorphous Si₂₉Se₄₀Te₃₁", "family": "selector and phase-change alloys", "design": {"base": "Te", "second": "Se", "second_percent": 40, "third": "Si", "third_percent": 29, "fourth": null, "fourth_percent": 0}, "nominal_atomic_percent": {"Se": 40.0, "Si": 29.0, "Te": 31.0}, "method": "One cell of this glass, which learned potentials quenched from the melt and DFT then relaxed. One cell's values scatter about the glass's. The melts were cooled under a load, which was chosen to bring six trial glasses near their measured densities. So fast a quench leaves more disorder than a real glass has, and the composition may really crystallise or unmix. VASP then calculated the cells in r²SCAN+rVV10 at one k-point, without spin. A cell counts as relaxed if no force is over 0.15 eV/Å. A learned potential proposes how the ions follow a strain or a field, and directions in which it slides are pinned. That can leave one cell's modulus a fifth too high. The moduli are Voigt's averages, an upper bound. Neighbours are counted within 0.4 Å of the sum of their covalent radii but not across four-membered rings, and their means are over the atoms. The mean bond length averages each kind of bond's median. The formation energy is from the elements' crystals and molecules, whose runs had their own cutoff and k-meshes, with no correction. The electrons' responses are plain r²SCAN's. The spectrum is of independent electrons on a finer mesh, with the empty bands raised by HSE06's shift. Tauc's line is fitted where α is 100,000 to 400,000 per cm. The index is at 1550 nm, from that spectrum alone. The index leaves out the defects' absorption, below the Tauc gap or under 0.25 eV in r²SCAN. A nearly gapless cell's index can be a fifth from the others'.", "check_against_measurements": {"summary": "Against measurements on chalcogenide films and glasses, this method's mean error, and its root-mean-square error in a change, were: density 3% low and 4% (32 cases, and 1 with no value); Young's modulus 14% low and 20% (32 cases); index 7% high and 11% (18 cases); dielectric constant κ 4% high and 24% (8 cases, and 2 with no value); Tauc gap 22% low and 29% (27 cases). Over amorphous materials of all sorts, they were 1% high and 2% for 50 bond lengths, and 1% high and 13% for 53 coordination numbers. Between like materials the Tauc gap did no better than predicting no change. There were too few cases to judge dielectric constant κ. No formation energy or thermal conductivity was compared.", "properties": {"density": {"bar": "met", "least_change_taken_as_resolved": "10%"}, "Young's modulus": {"bar": "missed, with an error in a change of 20%, against a bar of 13% and 44% for predicting no change", "least_change_taken_as_resolved": "22%"}, "refractive index": {"bar": "missed, with an error in a change of 11%, against a bar of 3.5% and 22% for predicting no change", "least_change_taken_as_resolved": "13%"}, "mean bond length": {"bar": "missed, with an error in a change of 2.7% among films, against a bar of 2% and 22% for predicting no change", "least_change_taken_as_resolved": "4%"}, "mean coordination number": {"bar": "missed, with an error in a change of 13% (15% among films), against a bar of 10% and 69% for predicting no change", "least_change_taken_as_resolved": "17%"}}, "failed": {"Tauc gap, between like materials": "an error in a change of 29%, against a bar of 9% and 24% for predicting no change"}}, "atoms_in_the_cell": {"Se": 40, "Si": 29, "Te": 31}, "density_g_per_cm3": 3.996, "youngs_modulus_gpa": 13.932, "mean_coordination": 2.58, "mean_bond_length_angstrom": 2.412, "formation_energy_ev_per_atom": -0.218, "bulk_modulus_gpa": 12.852, "shear_modulus_gpa": 5.28, "failures": [], "structure_from_the_learned_potential": {"cubic_cell_side_angstrom": 14.947, "positions_angstrom": {"Se": [[8.796, 1.55, 12.448], [14.745, 10.827, 2.741], [7.792, 6.175, 2.998], [2.281, 4.421, 5.316], [8.438, 3.812, 14.933], [14.516, 14.589, 2.769], [9.088, 5.689, 6.295], [5.038, 12.899, 9.093], [7.079, 13.275, 12.409], [8.744, 13.912, 9.416], [6.47, 11.85, 5.507], [7.933, 7.261, 14.512], [11.271, 1.049, 0.413], [7.293, 10.387, 10.07], [3.998, 5.891, 2.355], [12.72, 4.272, 13.824], [13.373, 12.795, 14.669], [0.406, 1.052, 14.679], [12.556, 14.696, 7.952], [6.82, 7.004, 9.113], [9.022, 10.256, 3.215], [11.122, 13.914, 12.123], [10.151, 12.381, 6.265], [5.517, 8.681, 4.001], [9.173, 5.355, 11.462], [11.683, 6.951, 8.961], [0.112, 2.068, 8.647], [2.011, 4.536, 14.332], [7.552, 0.372, 6.491], [11.37, 3.272, 7.694], [8.697, 14.072, 3.291], [8.89, 9.147, 6.74], [5.027, 0.092, 4.038], [2.555, 2.375, 2.392], [3.102, 11.584, 4.237], [4.146, 9.221, 8.271], [14.646, 6.168, 6.997], [2.911, 9.116, 1.354], [2.041, 12.652, 0.725], [1.975, 8.178, 4.985]], "Si": [[2.224, 2.456, 0.087], [5.04, 10.703, 9.76], [8.915, 14.39, 11.635], [2.012, 10.979, 2.285], [14.834, 12.751, 1.48], [4.601, 7.415, 9.617], [11.205, 5.983, 5.386], [6.933, 14.078, 4.721], [8.693, 10.903, 5.342], [13.148, 1.882, 7.359], [13.526, 6.156, 12.727], [7.827, 5.316, 13.307], [0.843, 6.166, 5.0], [14.817, 14.738, 8.406], [7.022, 12.641, 10.204], [12.439, 8.707, 10.256], [11.598, 3.659, 5.41], [10.94, 1.039, 13.098], [8.312, 12.143, 2.104], [8.252, 4.481, 4.518], [2.236, 4.539, 3.016], [5.642, 1.479, 5.821], [7.198, 5.093, 10.316], [10.741, 10.405, 7.336], [3.447, 7.913, 3.243], [5.195, 10.898, 3.647], [8.878, 5.781, 1.056], [12.581, 7.175, 6.87], [11.6, 13.755, 0.854]], "Te": [[3.229, 14.865, 12.114], [0.392, 7.299, 14.09], [14.939, 5.637, 2.691], [4.301, 7.96, 12.112], [12.118, 13.827, 3.333], [0.492, 13.331, 10.404], [0.019, 9.791, 12.949], [4.331, 1.219, 14.29], [11.382, 5.833, 1.297], [12.56, 2.56, 11.854], [11.626, 7.54, 3.454], [13.744, 2.45, 4.982], [14.445, 5.274, 10.519], [9.662, 12.316, 0.026], [0.063, 9.102, 10.285], [3.781, 1.431, 7.52], [9.85, 2.669, 3.869], [0.67, 1.176, 12.162], [11.647, 7.854, 12.479], [5.416, 1.684, 9.755], [11.136, 10.841, 9.782], [5.882, 11.926, 1.46], [12.845, 9.588, 6.181], [2.144, 4.796, 11.252], [3.272, 5.473, 8.758], [7.574, 3.096, 8.832], [3.688, 10.656, 11.852], [5.864, 3.876, 5.071], [1.134, 13.745, 6.503], [0.669, 11.519, 8.218], [5.619, 4.66, 12.242]]}}, "structure_relaxed_by_dft": {"cubic_cell_side_angstrom": 14.88, "positions_angstrom": {"Se": [[8.866, 1.62, 12.367], [14.679, 10.763, 2.679], [7.677, 6.106, 2.983], [2.222, 4.42, 5.369], [8.332, 3.757, 14.84], [14.428, 14.518, 2.737], [9.065, 5.707, 6.272], [5.037, 12.896, 9.054], [7.068, 13.321, 12.35], [8.787, 13.874, 9.368], [6.375, 11.815, 5.464], [7.883, 7.225, 14.486], [11.251, 1.034, 0.46], [7.295, 10.388, 10.05], [3.966, 5.814, 2.38], [12.55, 4.267, 13.709], [13.308, 12.743, 14.543], [0.437, 1.011, 14.642], [12.427, 14.571, 7.945], [6.782, 6.906, 8.92], [8.966, 10.175, 3.236], [11.128, 13.864, 12.096], [10.039, 12.392, 6.228], [5.483, 8.628, 3.969], [9.127, 5.396, 11.411], [11.515, 7.038, 8.867], [0.042, 2.02, 8.635], [2.034, 4.456, 14.313], [7.494, 0.358, 6.489], [11.281, 3.251, 7.652], [8.651, 13.995, 3.253], [8.835, 9.16, 6.783], [5.033, 0.203, 3.95], [2.546, 2.313, 2.468], [3.066, 11.551, 4.159], [4.171, 9.235, 8.234], [14.551, 6.21, 6.981], [2.937, 9.046, 1.288], [2.032, 12.58, 0.632], [1.923, 8.169, 4.929]], "Si": [[2.264, 2.388, 0.141], [5.039, 10.705, 9.748], [8.936, 14.384, 11.581], [2.014, 10.91, 2.196], [14.771, 12.696, 1.427], [4.622, 7.414, 9.564], [11.17, 5.973, 5.339], [6.883, 14.045, 4.685], [8.596, 10.871, 5.345], [13.022, 1.814, 7.343], [13.399, 6.155, 12.652], [7.764, 5.305, 13.231], [0.793, 6.159, 4.981], [14.703, 14.611, 8.383], [7.03, 12.643, 10.153], [12.415, 8.714, 10.179], [11.539, 3.653, 5.377], [10.992, 1.067, 13.056], [8.271, 12.053, 2.098], [8.177, 4.477, 4.537], [2.209, 4.468, 3.073], [5.583, 1.478, 5.84], [7.187, 5.066, 10.216], [10.692, 10.445, 7.314], [3.422, 7.862, 3.207], [5.154, 10.846, 3.612], [8.79, 5.698, 1.062], [12.493, 7.207, 6.814], [11.555, 13.671, 0.836]], "Te": [[3.303, 14.7, 12.114], [0.386, 7.252, 13.974], [14.839, 5.538, 2.684], [4.479, 7.955, 12.062], [12.109, 13.616, 3.32], [0.561, 13.241, 10.376], [14.876, 9.737, 12.833], [4.389, 1.178, 14.303], [11.285, 5.642, 1.344], [12.653, 2.526, 11.77], [11.584, 7.492, 3.374], [13.635, 2.365, 4.957], [14.294, 5.207, 10.461], [9.63, 12.208, 0.024], [0.118, 9.003, 10.186], [3.729, 1.422, 7.512], [9.749, 2.652, 3.875], [0.816, 1.136, 12.112], [11.563, 7.906, 12.397], [5.413, 1.628, 9.756], [11.177, 10.902, 9.73], [5.869, 11.84, 1.408], [12.736, 9.607, 6.063], [2.05, 4.836, 11.213], [3.262, 5.463, 8.77], [7.631, 2.966, 8.902], [3.69, 10.628, 11.833], [5.834, 3.923, 5.33], [1.095, 13.697, 6.453], [0.687, 11.43, 8.164], [5.572, 4.682, 12.12]]}}, "run_times": ["melt and quench on a learned NEP in LAMMPS, and an anneal on PET-MAD-S 1.6, 6 runs (100 atoms): 883 to 1,021 s each on 4 vCPUs (AMD EPYC).", "r²SCAN+rVV10 relaxation in VASP, 6 runs (100 atoms): 470 to 5,149 s each on 16 vCPUs (AMD EPYC, Intel Xeon).", "r²SCAN response to a field in VASP, 4 runs (100 atoms): 2,317 to 3,866 s each on 16 vCPUs (AMD EPYC).", "r²SCAN+rVV10 force constants in VASP, 4 runs (100 atoms): 664 to 833 s each on 16 vCPUs (AMD EPYC, Intel Xeon).", "r²SCAN+rVV10 elastic constants in VASP, 6 runs (100 atoms): 1,077 to 2,257 s each on 16 vCPUs (AMD EPYC, Intel Xeon).", "HSE06 levels in VASP, 4 runs (100 atoms): 177 to 323 s each on 16 vCPUs (AMD EPYC).", "r²SCAN optical spectrum in VASP, 4 runs (100 atoms): 586 to 946 s each on 16 vCPUs (AMD EPYC)."]}